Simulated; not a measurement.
{"formula": "Na2CuHgBr6", "space_group": "P1", "property": "refractive index and optical absorption", "method": {"name": "r²SCAN+rVV10 by independent particles, moved to HSE06's gap, without excitons, local fields, phonons or spin–orbit coupling", "program": "dft", "known_error": "We have no test on magnets, and in our tests on 54 other crystals with direct gaps over 1.2 eV, it missed the refractive index measured below the gap by 3% on average."}, "notes": ["The onsets share the error of HSE06's gap. In our tests on 44 magnetic insulators of 3d metals, HSE06 missed the measured gap, mostly an edge of absorption, by 0.7 eV on average, and was usually too wide.", "The remaining notes are on the crystal's structure and ground state.", "r²SCAN binds monovalent Cu in halides too weakly against divalent Cu and the metal, by 0.3 to 0.5 eV for each Cu atom in our tests against measurement. So it makes the real CuCl, CuBr and CuI unstable, and halides with less Cu too stable.", "Without a U, the gap in r²SCAN+rVV10 of a compound with moments on an open d shell can be several times too narrow.", "r²SCAN+rVV10 can choose the wrong magnetic order, or give one to a crystal that really has none."], "caution": "Some of these results are doubtful; see the notes after them.", "values": {"refractive_index_at_long_wavelengths": 2.03, "electronic_permittivity": 4.11, "refractive_index_at_589_nm": 2.24, "refractive_index_at_589_nm_by_polarisation": {"at 45° from b": 2.04, "at 19° from a": 2.25, "at 41° from c": 2.34}, "birefringence_at_long_wavelengths": 0.16, "birefringence_at_589_nm": 0.301, "abbe_number": null, "onset_of_direct_absorption_at_1_per_μm_eV": 2.05, "onset_above_band_gap_eV": 0.06, "onset_of_direct_absorption_at_10_per_μm_eV": 2.47, "direct_absorption_at_589_nm_per_μm": 9.3, "efficiency_of_an_ideal_solar_cell_0.5_μm_thick_by_direct_absorption_percent": 18.1}, "structure": {"cell": {"a": 6.851, "b": 7.101, "c": 7.305, "alpha": 66.93, "beta": 64.43, "gamma": 64.41}, "sites": [["Na", "1a", 0, 0, 0], ["Na", "1a", 0.4588, 0.5257, 0.5268], ["Cu", "1a", 0.6729, 0.6808, 0.9497], ["Hg", "1a", 0.183, 0.1996, 0.4241], ["Br", "1a", 0.3134, 0.6013, 0.1694], ["Br", "1a", 0.4079, 0.0943, 0.6681], ["Br", "1a", 0.5853, 0.8982, 0.1839], ["Br", "1a", 0.7625, 0.4364, 0.7465], ["Br", "1a", 0.915, 0.2959, 0.227], ["Br", "1a", 1.0081, 0.7929, 0.7196]], "relaxed_in": "r²SCAN+rVV10", "starting_structure": "a calculated one from the Alexandria database"}, "ground_state": {"method": "r²SCAN+rVV10", "program": "dft", "energy_above_hull_meV_per_atom": 53, "magnetic_order": "antiferromagnetic"}, "notes_on_the_results": {"notes": ["Every transition is moved up by 1.13 eV, which makes the least direct gap 2.05 eV, as in HSE06. The band gap in HSE06 is 1.99 eV, and without phonons nothing is absorbed between the two.", "The transition across r²SCAN+rVV10's least direct gap is weak: its Kane energy 2|p|²/m is 0.05 eV, as a mean over polarisations. No transition at that point up to 3.0 eV higher has a mean Kane energy of 1 eV.", "Some polarisation reaches 1 per μm at 2.05 eV, and at 2.42 eV all of them do, a spread of 0.37 eV. The first polarisation lies at 48° from c and the last at 39° from a, 77° apart. In between, the strongest absorption falls back to 0.01 per μm, at 2.28 eV.", "Up to 9 eV, the mean ε₂, smoothed by 0.1 eV, has peaks of 1.0 at 2.1 eV, 1.8 at 2.9 eV, 3.5 at 4.6 eV and 3.9 at 7.1 eV.", "Light of 589 nm lies above the direct gap, so the index there is the real part of a complex one, which we haven't tested and which can change fast with the wavelength. The mean index doesn't rise from 656 nm to 486, where it is 2.23 and 2.10, so it has no Abbe number.", "The mean indices, the absorption, its onsets and the efficiency are from n and k averaged over the three principal polarisations, whose permittivities are the eigenvalues of the complex tensor. The electronic permittivity is the mean of those eigenvalues in the static limit, and so needn't be the mean index squared. At 589 nm the three polarisations have indices of 2.09, 2.29 and 2.32, and coefficients 4πk/λ of 0.96, 19 and 8.0 per μm. The principal polarisations aren't all linear here, so their indices differ from those of linear ones, which give the birefringence. The onsets that are given for single polarisations are for linear ones, which needn't be these. Where the polarisations differ much, a real film or powder can be far from their mean, depending on its grains' size and orientation.", "Sunlight (AM1.5G) offers 14.7 mA/cm² above the band gap of 1.99 eV, of which a film 500 nm thick on a mirror, with no reflection at its front, absorbs 11.6 by direct transitions. With only the radiative loss of a perfect absorber with that gap, a film's efficiency would be 18.1%. That is as uncertain as the absorption near the edge.", "The shift exceeds the gap that it corrects, so the strength of the absorption near the edge is uncertain. Where that absorption is strong, the index is uncertain too, even at long wavelengths. In a magnet one shift for all transitions is crude, and those within an ion's own shell, which colour many such crystals, are missing. If p, d or f levels of Hg form a band edge, spin–orbit coupling mixes them, which can brighten a weak or forbidden transition, though not one that parity forbids, and can shrink the spread between polarisations."]}, "run_times": {"this_property": ["HSE06 single point with band energies (20 atoms, 18 k-points, bands at 9 k-points, spin-polarised): 2.3 min on 32 vCPUs (Intel Xeon).", "r²SCAN+rVV10 single point with independent-particle optics (20 atoms, 72 k-points, 199 bands, k·p interpolation between the k-points, spin-polarised): 4.7 min on 16 vCPUs (Intel Xeon).", "r²SCAN+rVV10 single point with independent-particle optics (20 atoms, 72 k-points, 1 k-point for the optics, 31 empty bands, spin-polarised): 2.4 min on 16 vCPUs (Intel Xeon).", "Together these used 3.1 vCPU-hours."]}}